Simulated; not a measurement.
{"formula": "Fe2Ni5Ir", "space_group": "Pbam", "property": "electric field gradients and quadrupole couplings", "method": {"name": "r²SCAN", "program": "our DFT code", "known_error": "These runs use our DFT code's usual PAW data, as the ground state did."}, "notes": ["The gradients are for atoms at rest. Vzz is the tensor's principal value of largest size. A coupling is the size of eQVzz/h, for the isotope's tabulated quadrupole moment Q (Stone, IAEA, INDC(NDS)-0833, 2021). A site's number counts its element's sites in the structure's order.", "Spin–orbit coupling is left out, which can move the gradients at and beside Ir. In our tests it moved some heavy elements' by next to nothing, and Bi's in Bi₂Se₃ by over half.", "The gradients are those of the magnetic state, whose order, uneven filling of the orbitals or slight distortion can give a site a gradient or an asymmetry that the structure's symmetry forbids. Where it makes a site's atoms differ, the largest is given. An NQR line leaves out the hyperfine field of that order, which would split it.", "The remaining notes are on the crystal's structure and ground state.", "r²SCAN puts the magnetic metals Cr, Fe and Co too low in energy beside many of their compounds, so one that has been made can seem unstable, most of all where that element is among its competing phases.", "r²SCAN can give a metal moments that are too large, or that the real one lacks, and can choose the wrong order."], "caution": "Some of these results are doubtful; see the notes after them.", "values": {"sites": {"Fe": {"Vzz_1e21_V_per_m2": 2.22, "asymmetry": 0.04}, "Ni1": {"Vzz_1e21_V_per_m2": -2.97, "asymmetry": 0.3, "isotope": "61Ni", "quadrupole_coupling_size_MHz": 11.6, "highest_NQR_line_MHz": 5.91}, "Ni2": {"Vzz_1e21_V_per_m2": -2.42, "asymmetry": 0.54, "isotope": "61Ni", "quadrupole_coupling_size_MHz": 9.49, "highest_NQR_line_MHz": 4.97}, "Ni3": {"Vzz_1e21_V_per_m2": 1.77, "asymmetry": 0.74, "isotope": "61Ni", "quadrupole_coupling_size_MHz": 6.93, "highest_NQR_line_MHz": 3.77}, "Ir": {"Vzz_1e21_V_per_m2": 4.22, "asymmetry": 0.87, "Vzz_axis": "along c", "isotope": "191Ir", "quadrupole_coupling_size_MHz": 83.3, "highest_NQR_line_MHz": 46.6}}}, "structure": {"cell": {"a": 5.079, "b": 10.142, "c": 3.555}, "sites": [["Fe", "4g", 0.2467, 0.1284, 0], ["Ni", "2b", 0, 0, 0.5], ["Ni", "4g", 0.2407, 0.8719, 0], ["Ni", "4h", 0.0066, 0.2484, 0.5], ["Ir", "2d", 0, 0.5, 0.5]], "relaxed_in": "r²SCAN", "starting_structure": "a calculated one from the Alexandria database"}, "ground_state": {"method": "r²SCAN", "program": "our DFT code", "energy_above_hull_meV_per_atom": 1, "magnetic_order": "ferromagnetic"}, "notes_on_the_results": {"notes": ["By Löwdin's projections in our DFT code, Ir's d orbitals hold 8.21 electrons, and dxy + dx²−y² − (dxz + dyz)/2 − dz² is −0.02, with z along the axis of Vzz. These counts move charge from anions to cations, so they compare only between sites with like neighbours, and to about 0.03 electron. A positive imbalance makes Vzz more positive, but uneven p orbitals, which aren't counted, often outweigh it.", "The gradient at Ir is less sure than the known error says.", "The gradient at Ni1, Ni2 and Ni3 is less sure than the known error says. In our repeats of gradients over 0.3 × 10²¹ V/m² that passed our other checks, our DFT code's and VASP's sizes differed by over a quarter at 17 of 48 sites of Ni, against 4% of the sites of most other elements.", "At Fe, Ni1, Ni2 and Ni3, a coarser mesh of k-points may change the gradient by up to a quarter, or by 0.04 × 10²¹ V/m² where it is small.", "Where the asymmetry is near 1, Vzz's sign and axis say little."]}, "run_times": {"this_property": ["Our DFT code, r²SCAN single point with electric field gradients (16 atoms, 1,080 k-points, spin-polarised): 3.2 min on 16 vCPUs (Intel Xeon).", "Our DFT code, r²SCAN single point with electric field gradients on a coarser k-mesh as a check (16 atoms, 512 k-points, spin-polarised): 2.5 min on 16 vCPUs (Intel Xeon).", "Our DFT code, r²SCAN single point (16 atoms, 512 k-points, spin-polarised): 2.9 min on 16 vCPUs (Intel Xeon).", "Together these used 2.3 vCPU-hours."]}}